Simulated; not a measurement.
{"formula": "Pt5GeAs", "space_group": "P4/mmm", "property": "optical response and colour of a metal", "method": {"name": "r²SCAN", "program": "dft", "known_error": "In our tests on 21 metals, its reflectance near 633 nm missed the measured one by 4 percentage points in the median, but by 19 to 28 in copper, TiN and AuAl₂, and in an earlier test by 38 in VN."}, "notes": ["The spectrum is that of independent particles, without local fields or spin–orbit coupling. The free electrons' damping isn't calculated, but taken as 0.1 eV. The transitions between bands are smeared by 0.1 eV, and their lifetimes, which would smooth peaks and dips, are left out.", "A reflectance is a flat surface's at normal incidence, and the colour is that of its mirror reflection in daylight. They and ε are means over polarisations. The film is free-standing and has that mean ε, and the sunlight is AM1.5G. The sphere is far smaller than the wavelength, and a value for a range is a mean over photon energy.", "The lowest plasmon is taken as the first energy at which ε₁ rises through zero with an ε₂ under 2, or under 5 if that zero is sharp. The strongest peak of energy loss can lie far higher. Over 8 eV ε₁ often grazes zero, so the plasmon can be many eV wide, and another zero could have counted. Its energy hasn't been tested against measurement."], "structure": {"cell": {"a": 3.933, "c": 7.231}, "sites": [["Pt", "1a", 0, 0, 0], ["Pt", "4i", 0, 0.5, 0.2781], ["Ge", "1c", 0.5, 0.5, 0], ["As", "1b", 0, 0, 0.5]], "relaxed_in": "r²SCAN", "starting_structure": "a guess, made by putting other elements into a known structure and scaling its cell"}, "values": {"unscreened_plasma_energy_of_free_electrons_eV": 3.71, "least_unscreened_plasma_energy_over_polarisations_eV": 3.26, "polarisation_of_plasmon_and_onset": "along c", "lowest_plasmon_eV": 15.05, "interband_onset_eV": null, "reflectance_percent": {"450 nm": 63, "550 nm": 65, "633 nm": 63, "650 nm": 62}, "permittivity_at_633_nm": {"ε1": 8.4, "ε2": 41}, "interband_ε2": {"0.5 eV": 24, "0.75 eV": 25, "1 eV": 28, "1.25 eV": 23, "1.5 eV": 35, "2 eV": 41, "3 eV": 17, "5 eV": 8.0}, "colour_CIELAB": {"L*": 84, "a*": -2, "b*": 1, "C*": 2}, "sunlight_absorbed_by_an_opaque_piece_percent": 40, "daylight_through_a_10_nm_film_percent": 11, "width_of_hyperbolic_range_eV": 0.0, "absorption_of_a_small_sphere_in_water_um2_per_um3": {"400 to 700 nm": 9.7, "700 to 1350 nm": 2.6}, "mean_interband_ε2_from_800_to_2500_nm": 26}, "ground_state": {"method": "r²SCAN", "program": "dft", "energy_above_hull_meV_per_atom": 128, "magnetic_order": "none"}, "notes_on_the_results": {"notes": ["The free electrons' plasma energy is 3.71 eV (3.3 across c and 4.5 along c). The plasmon is given for light polarised along c, where the crystal conducts best. That polarisation's ε₁ first rises through zero at 0.64 eV, but with an ε₂ of 43 that is too damped to count as a plasmon. The lowest zero that is sharp, or has little loss, is the plasmon at 15.05 eV.", "Up to 8 eV, the mean ε₂ of the transitions between bands has a local peak of 42 at 1.7 eV. For light polarised along c, the ε₂ of the transitions between bands is already over 1 at 0.3 eV, the lowest energy that is looked at, so no onset is given. A clear window, in which it stays under 1 just above the plasmon, is looked for only where the plasmon lies under 5 eV.", "At 633 nm, by axis, ε is 18 + 39i across c and −10 + 44i along c. Depending on the polarisation, it reflects 60% across c and 69% along c, a contrast of 9 points.", "The absorption of a small sphere of it in water has no strong, clear peak between 0.5 and 5 eV, but rises to 56 μm² per μm³ by 5 eV. The sphere's plasmon needs ε₁ near −3.5 and a small ε₂.", "From 1.77 eV to 2.35 eV, ε₁ is negative for one polarisation and positive for another, and that is the widest of several such stretches. But to count as hyperbolic it has to be larger in size than ε₂ in both, and no such range is 0.05 eV wide. Within that stretch it comes nearest at 2.06 eV, where ε is 12 + 41i across c and −12 + 39i along c."]}, "run_times": {"this_property": ["r²SCAN single point with independent-particle optics (7 atoms, 512 k-points, 121 bands, k·p interpolation between the k-points): 77 s on 4 vCPUs (AMD EPYC)."]}}